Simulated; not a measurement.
{"formula": "Li4RuTcO6", "space_group": "C2", "property": "refractive index and optical absorption", "method": {"name": "r²SCAN by independent particles, moved to HSE06's gap, without excitons, local fields, phonons or spin–orbit coupling", "program": "dft", "known_error": "We have no test on magnets, and in our tests on 54 other crystals with direct gaps over 1.2 eV, it missed the refractive index measured below the gap by 3% on average."}, "notes": ["The onsets share the error of HSE06's gap. In our one test on a magnet of a 4d or 5d metal HSE06's gap was about 2 eV wider than the measured one, and in 44 magnetic insulators of 3d metals it missed by 0.7 eV on average.", "The remaining notes are on the crystal's structure and ground state.", "r²SCAN can choose the wrong magnetic order, or give one to a crystal that really has none."], "caution": "Some of these results are doubtful; see the notes after them.", "structure": {"cell": {"a": 5.156, "b": 8.41, "c": 5.201, "beta": 110.01}, "sites": [["Li", "2a", 0, 0, 0], ["Li", "2a", 0, 0.3312, 0], ["Li", "2a", 0, 0.6603, 0], ["Li", "2b", 0, 0.4973, 0.5], ["Ru", "2b", 0, 0.1505, 0.5], ["Tc", "2b", 0, 0.8448, 0.5], ["O", "4c", 0.2447, 0.6699, 0.7242], ["O", "4c", 0.25, 0.4959, 0.2389], ["O", "4c", 0.251, 0.3243, 0.7248]], "relaxed_in": "r²SCAN", "starting_structure": "a calculated one from the Open Quantum Materials Database"}, "values": {"refractive_index_at_long_wavelengths": 2.44, "electronic_permittivity": 5.97, "refractive_index_at_589_nm": 2.8, "refractive_index_at_589_nm_by_polarisation": {"nearly perpendicular to the ab plane": 2.38, "at 8° from a": 2.63, "at 5° from b": 3.31}, "birefringence_at_long_wavelengths": 0.627, "birefringence_at_589_nm": 0.93, "abbe_number": null, "onset_of_direct_absorption_at_1_per_μm_eV": 2.15, "onset_above_band_gap_eV": 0.02, "onset_of_direct_absorption_at_10_per_μm_eV": 2.64, "direct_absorption_at_589_nm_per_μm": 0, "efficiency_of_an_ideal_solar_cell_0.5_μm_thick_by_direct_absorption_percent": 16.3}, "ground_state": {"method": "r²SCAN", "program": "dft", "energy_above_hull_meV_per_atom": 6, "magnetic_order": "antiferromagnetic"}, "notes_on_the_results": {"notes": ["Every transition is moved up by 1.52 eV, which makes the least direct gap 2.15 eV, as in HSE06. That is also its band gap, to within 0.02 eV.", "The transition across r²SCAN's least direct gap is forbidden or nearly so: its Kane energy 2|p|²/m is under 0.01 eV. No transition at that point up to 3.0 eV higher has a mean Kane energy of 1 eV.", "The polarisations' onsets lie close together: their spread, from where one reaches 1 per μm to where all do, is 0.01 eV.", "Up to 9 eV, the mean ε₂, smoothed by 0.1 eV, has 7 peaks, of which the lowest in energy and the most prominent are 4.3 at 2.8 eV, 5.5 at 4.2 eV, 5.3 at 4.8 eV and 7.5 at 8.4 eV.", "The mean index rises by 0.4361 from 656 to 486 nm, for an Abbe number of 4.1, which doesn't count, since the crystal absorbs at or near those wavelengths.", "Sunlight (AM1.5G) offers 11.9 mA/cm² above the band gap of 2.13 eV, of which a film 500 nm thick on a mirror, with no reflection at its front, absorbs 9.7. With only the radiative loss of a perfect absorber with that gap, a film's efficiency would be 16.3%. That is as uncertain as the absorption near the edge.", "The shift exceeds the gap that it corrects, so the strength of the absorption near the edge is uncertain. Where that absorption is strong, the index is uncertain too, even at long wavelengths. In a magnet one shift for all transitions is crude, and those within an ion's own shell, which colour many such crystals, are missing. Its magnetic order, with its orbitals, has less symmetry than the given structure, and so adds to any difference between polarisations. Domains, or warmth, would average that part out.", "HSE06 can hold up moments and open a false gap in a compound of a 4d or 5d metal that is really a metal, as many ruthenates and molybdates are.", "The remaining notes are on the crystal's structure and ground state.", "In its magnetic order, a distortion strains the crystal by up to 0.3% and shifts atoms by up to 0.03 Å, which is averaged out in the structure that is given.", "Without a U, the gap in r²SCAN of a compound with moments on an open d shell can be several times too narrow.", "The ground state leaves out spin–orbit coupling, which is strong on Ru, and can change or remove the moments, and with them the order and any gap."]}, "run_times": {"this_property": ["HSE06 single point with band energies (24 atoms, 32 k-points, bands at 4 k-points, spin-polarised): 2.7 min on 16 vCPUs (Intel Xeon).", "r²SCAN single point with independent-particle optics (24 atoms, 224 k-points, 154 bands, k·p interpolation between the k-points, spin-polarised): 5.0 min on 16 vCPUs (Intel Xeon).", "r²SCAN single point with independent-particle optics (24 atoms, 224 k-points, 1 k-point for the optics, 49 empty bands, spin-polarised): 2.4 min on 16 vCPUs (AMD EPYC).", "Together these used 2.7 vCPU-hours."]}}